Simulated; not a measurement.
{"film": "amorphous Ga₂O₃", "defect": "one added F", "series": "Added F atoms in amorphous Ga₂O₃, from site to site", "method": "Plane-wave PAW DFT in our DFT code, at the one k-point (¼, ¼, ¼) and at the film's own fixed lattice. r²SCAN found the structures, with the middle of a smooth cutoff at 330 eV in the searches and then at 540 eV. HSE06, DD-PBE0 and HISS are single points at those structures, at 510 eV. DD-PBE0 has 1/ε∞ = 0.307 of exact exchange, by the film's calculated ε∞, and HISS is a double range-separated hybrid. An even number of electrons was relaxed without spin, and then tested for a lower magnetic state in r²SCAN, but not in the hybrids. \"HSE06, relaxed\" is no single point, but has each structure converged again in HSE06. At each charge DFT relaxed starting structures about the site. Where a first round of those gave a form of the wanted sort, with an even number of electrons, a learned potential proposed more. The lowest form of that sort was taken, which needn't be the lowest in the cell. Where hops were searched, it then settled, step by step, into any lower minimum that it reaches with its charge kept, either over less than 0.2 eV or, if that minimum is no hop away, by a way no higher than its lowest hop. The film wasn't annealed about it. Only the ion F⁻ was searched, between the film's atoms or in the place of an O that it pushes out. The first starts lay within about 3.5 Å of the chosen O, and were followed wherever they relaxed to. A formation energy has the Fermi level at the same method's conduction edge, counts F from ½F₂ at rest, and has Kumagai and Oba's correction for a charge's images. The edges are from a 2×2×2 mesh through Γ. Electrons that spread over more than a quarter of the atoms are the band's, and give no value. Atoms' charges and spins, lengths and harmonic wavenumbers are r²SCAN's, the last with all but the defect's own atoms held. A free energy adds the ideal gases, those atoms' modes and an O₂'s spin states, less the chosen O's three modes for each O of the film that those atoms include or replace, and no other change in the film's vibrations or edges. To see whether the glass itself had relaxed, each of r²SCAN's forms was undone and relaxed, which can miss a gain. A form one hop away wasn't, and may include one. It's the end of a hop that was recorded, and others may end lower. In, Ga and Zn count as bonded to O, F or N within 2.65, 2.35 and 2.5 Å, and to Cl within 0.35 more. Two anions are bonded within 2.1 Å, or 2.3 with Cl. A metal's count of O leaves out an added O₂. Its bond to O is broken or made if it passes that length by 0.15 Å on both sides. Coordinates are in Å from the middle of the defect's anions, or from the O that has most of a lone hole, as are a form's distances to the chosen site and to other forms. The film's change leaves out any atom that is added or taken out, with its bonds.", "film's_making": "The film is modelled by 8 cubic, periodic and stoichiometric cells of 180 atoms, with no surface and no hydrogen of their own. A learned potential cooled each from a melt, at 10 K/ps from 1,900 to 700 K, at no pressure. r²SCAN relaxed the cells to zero pressure, though a cube keeps a shear stress of about 1 GPa, and aged them: it put a vacancy (neutral, and +2) or a proton at each O, or a hydride beside each metal atom, relaxed, undid that and relaxed again, and kept any form that was over 0.04 eV lower with no O–O or metal–metal bond. A wider search can still find lower ones. A sputtered or ALD film isn't made so, and its structure may differ.", "known_errors": "At 30 sites of ten such defects in three compositions, r²SCAN's search was repeated with up to twice the starts and other random shakes. Of their 55 forms, 51 kept their energy within 0.05 eV. The other four differed by 0.3 to 0.5 eV (20 to 35% of r²SCAN's mean gap), two each way, so a search can miss a lower form. In cells four times as large, relaxed again in r²SCAN at the lower cutoff and with no new search, 55 formation energies moved by 0.13 eV, and 39 levels by 0.12 (root mean squares; both about 9% of that gap). Those of charged added O, of two holes and of two trapped electrons moved by up to 0.5. At the same structures, 16 r²SCAN levels differed in VASP by 0.04 eV, and 47 formation energies by 0.08 (root mean squares; 3 and 6% of that gap).", "lab_check": "No energy or level of this defect in an amorphous film was compared with a measurement, so those and their trends with composition are unchecked. In crystals, the enthalpies of making ZnF₂ and GaF₃ from their metals' oxides and F₂, with O₂ given off, were compared with measured ones, at 298 K and with r²SCAN's harmonic modes. HSE06's were 2.5% off (0.05 eV for each F; a root mean square), within our bar of 0.2 eV, r²SCAN's and DD-PBE0's 3%, and HISS's 6%. HSE06's gap of amorphous InGaZnO₄ is 21% under measured ones, and DD-PBE0's and HISS's are 8 to 9% over.", "cell": {"atoms": "Ga72 O108", "side_Å": 12.82, "film's_density_g/cm³": 5.26}, "site": "cell 4, site 104, an O that was chosen at random, apart from its cell's others", "cell's_gap_eV": {"r²SCAN": 2.46, "HSE06": 3.62, "DD-PBE0": 4.93, "HISS": 4.68, "HSE06, relaxed": 3.64}, "calculated_static_permittivity_in_the_correction": 11.1, "charges": [{"charge": "−1", "starting_structures": "45", "it_is": "a fluoride ion", "its_anions": [{"atom": "F", "its_metals_(and_how_many_O_each_has)": "Ga at 1.86 Å (4 O), Ga at 1.99 Å (5 O)", "Bader_charge_e": -0.78}], "from_the_chosen_site_Å": 2.65, "film's_change": {"furthest_move": "Ga by 0.87 Å", "move_over_0.5_Å": "2 Ga and 1 O", "bonds_broken": "5 Ga–O", "bonds_made": "3 Ga–O"}, "atoms_within_3.5_Å_xyz": "F 0.00 0.00 0.00; Ga -1.75 -0.60 0.20; Ga 0.64 -1.79 -0.59; O -0.97 -1.62 -1.69; O -0.02 1.29 2.21; O 1.89 -0.83 -1.61; O -1.11 -2.32 0.61; O 1.28 2.27 -0.48; Ga 2.30 0.93 -1.20; Ga 1.49 1.94 1.36; O 2.61 0.56 0.86; O -2.41 0.34 1.64; O 1.59 -2.28 1.07; O -3.04 0.12 -0.96; O -1.09 0.75 -2.94", "its_own_atoms'_wavenumbers_cm⁻¹": [495, 372, 206], "of_which_the_images'_correction_in_r²SCAN_eV": 0.12, "to_add_for_a_free_energy_eV": {"against": "1 bar of F₂", "100 °C": 0.35}}], "notes": ["At charge −1, this is the form into which it settled while its hops were searched, 0.26 eV under the first search's lowest in r²SCAN."], "note_on_the_runs": "A run of rough relaxations has up to four, with the time of all and the steps of the longest.", "run_times": ["rough r²SCAN relaxations of a search, in our DFT code, 14 runs (180 to 181 atoms): 72 to 1,002 s each on 4 vCPUs (AMD EPYC, Intel Xeon).", "relaxations with a learned potential, and not DFT (181 atoms): 6 s on one shared H100.", "r²SCAN relaxation and single point, in our DFT code, 2 runs (181 atoms): 166 to 368 s each on 8 vCPUs (AMD EPYC, Intel Xeon).", "single points in HSE06, DD-PBE0, HISS, with the search for lower states, in our DFT code, 2 runs (181 atoms): 43 to 52 s each on one H100.", "HSE06 relaxation and single point, in our DFT code, 2 runs (181 atoms): 21 to 22 s each on one H100.", "r²SCAN force constants by finite differences, in our DFT code, 3 runs (180 to 181 atoms): 210 to 291 s each on 8 vCPUs (AMD EPYC).", "the molecule F₂ in each method, with its modes, in our DFT code (2 atoms): 117 s on 8 vCPUs (AMD EPYC).", "rough r²SCAN relaxations of a search, in our DFT code (180 atoms): 8 s on one H200.", "r²SCAN relaxation and single point, in our DFT code (180 atoms): 11 s on one H200.", "single points in HSE06, DD-PBE0, HISS, with the search for lower states, in our DFT code (180 atoms): 58 s on one H200.", "HSE06 relaxation and single point, in our DFT code (180 atoms): 18 s on one H200.", "single points in r²SCAN, HSE06, DD-PBE0, HISS, with the search for lower states, in our DFT code (180 atoms): 122 s on one H200.", "single points in HSE06, with the search for lower states, in our DFT code (180 atoms): 39 s on one H200."]}